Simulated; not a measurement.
{"property": "XPS core-level shifts at a defect", "host": "zinc-blende GaAs", "formula": "GaAs", "space_group": "F-43m", "defect": "Si on a site of As next to a vacancy of Ga", "symbol": "Si_As–v_Ga(-2)", "charge": -2, "series": ["Core-level shifts of the host's atoms around a guest on a site of As next to a vacancy of Ga in zinc-blende GaAs"], "method": "Every value is calculated by DFT, and not measured, in the plane-wave PAW program VASP 6.6.1. The cell has 216 sites, on a lattice from r²SCAN in our DFT code, with one mean-value k-point, a cutoff of 410 eV, a finer grid for the density than usual and the PAW files As_GW, Ga_GW and Si_GW. The Ga that gets a hole has Ga_d_GW instead, whose d shell is in the valence, both with the hole and without, but not in the relaxation or the table of atoms. The start is the lowest state of this charge in an earlier search of many sites, shapes and spins, in r²SCAN and HSE06. Its relaxation is in the meta-GGA r²SCAN, as a closed shell. That state's bonds, charges and core levels are used to choose at most three atoms, within 5.5 Å of the defect. On that structure, r²SCAN, the screened hybrid HSE06 and the GGA PBEsol give each one's binding energy as the difference of two total energies (ΔSCF), without and with a whole core hole. Its electron leaves the cell, the valence electrons relax, and the atoms and the other core electrons are held. The hole has no spin, and there is no spin–orbit coupling. Such an energy holds a constant of the PAW file, so only its shift is given, from a reference in the same supercell. Our own code aligns each cell with the perfect one by its far atoms' core levels, and takes out the potential of a charged defect's images, as Kumagai and Oba's point charges (Phys. Rev. B 89, 195205) in the crystal's calculated static permittivity. Bader charges are from critic2, with the smooth valence density summed in the whole density's basins, so they can differ from all-electron ones. The warm-ups start from neutral atoms' density, which in a charged cell draws a harmless warning from VASP's mixer (BRMIX).", "definitions": "A positive shift is to a higher binding energy. It's that between two peaks of one sample, with one Fermi level, in the limit of few defects. A defect that moves the Fermi level also moves all the peaks together, which isn't counted. A charged defect's own potential is counted, with no screening by free carriers or by a nearby defect of the other sign. The initial-state part is from the Kohn–Sham core level in the ground state, and the screening part is the rest, which is negative where the electrons screen the hole better than at the reference. The final state is the one that an SCF with a closed shell reached, and there are no satellites, widths or intensities. Few atoms lie beside a dilute defect, so a shift doesn't show that its peak could be seen. A small v is a vacancy.", "lab_check": "This method missed its lab check, whose mark was a mean miss of 25%. On 36 shifts of a host's atom with one or two known bonds changed, r²SCAN's mean miss was 0.63 eV, or 56% of the measured shifts' mean size (59% in HSE06 and 52% in PBEsol). Of the 34 that were measured at 0.3 eV or more, it gave 33 the right sign and 1 almost no shift, but it gave the smaller shift of Si–H in silicon the wrong sign. All are lines of O, C, Si, Ge or As, so no metal's line was checked, and none was measured at a lone defect in a bulk crystal. They are of the same bond at a surface, at an interface or in a film, where its strain, screening and charge differ. Our shift was too large in 13 of the 14 where our defect was charged (mostly O–H), and too small in 15 of the 22 where it was neutral. On 6 shifts between two forms of a guest, mostly in heavily doped or implanted samples, r²SCAN's mean miss was 2.55 eV (89%), with every sign right. Most of that miss is from two shifts in SiO₂ between forms of opposite charge, which it made about 2.5 times too large.", "known_error": "In our tests in r²SCAN, a cell about twice as large moved 35 shifts at 16 charged defects by a mean 0.02 eV (1.5% of their mean size) and at most 0.08, and 12 shifts at 6 neutral ones by a mean 0.04 eV (6%) and at most 0.15, at a deep defect in silicon. A cutoff of 600 eV with harder PAW files for the light elements moved 20 shifts by a mean 0.01 eV (0.7%). Like atoms' core levels in the perfect cells differ by up to 0.04 eV, and mostly by under 0.01, so a shift of under 0.1 eV means little. Searching 61 defects again, with three times the random moves, found a lower state at 7 of their 183 stable charges (4%).", "notes": ["With one k-point, atoms that should be alike beside a deep defect in silicon can differ in their places and shifts, and the most shifted of them is the one given. This host's narrow gap probably gives it the same error.", "In our tests on a few gas molecules, the frozen core of this PAW file for Si made Si 2p shifts about 10% larger than all-electron ΔSCF's in PySCF with bonds to F or Cl, and about 20% with bonds to O.", "This PAW file for As freezes the shallow 3d shell that holds the hole, which can put its shifts off, above all beside O or F. "], "lines": [{"line": "Si 2p", "atom": "Si1", "which": "the defect's own Si", "neighbours_in_r²SCAN": "3 Ga at 2.40 Å", "Bader_charge_in_r²SCAN_e": 0.0, "against": "the line of Si_Ga(+1) in the same crystal", "no_value": {"r²SCAN": "With the core hole, the far atoms feel about half of the usual charge or less, by a rough test of ours. So unless a filled defect level is only polarised, the valence band may have given the defect much of an electron, leaving a hole spread over the cell, whose energy this cell can't give."}}, {"line": "Ga 2p", "atom": "Ga5", "which": "the Ga whose bonds the defect changes most, or one of several such, which is on or near a site of its own, 2.4 Å from the nearest part of the defect", "neighbours_in_r²SCAN": "1 Si at 2.40 Å and 3 As at 2.45 to 2.50 Å", "Bader_charge_in_r²SCAN_e": 0.51, "against": "the line of Ga in the perfect crystal", "shift_eV": {"r²SCAN": -0.64, "HSE06": -0.61, "PBEsol": -0.62}, "agreement_between_methods": "The three methods agree on the sign. They span 0.03 eV, or 5% of their mean size.", "parts_in_r²SCAN_eV": {"initial_state": -0.55, "screening": -0.09}, "alignment_and_images_included_in_r²SCAN_eV": -0.37, "reference_sites_in_r²SCAN": [{"neighbours": "4 As at 2.45 Å", "Bader_charge_e": 0.67}]}, {"line": "As 3d", "atom": "As2", "which": "the As whose bonds the defect changes most, or one of several such, which is on or near a site of its own, 2.2 Å from the nearest part of the defect", "neighbours_in_r²SCAN": "3 Ga at 2.42 to 2.45 Å", "Bader_charge_in_r²SCAN_e": -0.55, "against": "the line of As in the perfect crystal", "shift_eV": {"r²SCAN": -1.09, "HSE06": -1.1, "PBEsol": -1.0}, "agreement_between_methods": "The three methods agree on the sign. They span 0.10 eV, or 9% of their mean size.", "parts_in_r²SCAN_eV": {"initial_state": -1.03, "screening": -0.06}, "alignment_and_images_included_in_r²SCAN_eV": -0.37, "reference_sites_in_r²SCAN": [{"neighbours": "4 Ga at 2.45 Å", "Bader_charge_e": -0.67}]}], "structure_in_r²SCAN": {"shape": "One Si lies on a 4-fold site of As, with 3 Ga at 2.40 Å. A 4-fold site of Ga is empty, 2.51 Å from the Si.", "largest_force_eV_per_Å": 0.02, "triplet_above_the_closed_shell_at_this_structure_and_k_point_eV": 0.53, "references": {"Si_Ga(+1)": "One Si lies on a 4-fold site of Ga, with 4 As at 2.39 Å."}, "primitive_cell_Å": ["2.8340 -2.8341 0.0000", "-2.8340 0.0000 -2.8340", "2.8340 2.8341 0.0000"], "supercell_matrix": [[3, 6, 3], [3, 0, 3], [3, 0, -3]], "nearest_image_Å": 17}, "run_times": ["r²SCAN relaxation in VASP, with core levels and a triplet's single point, 2 runs (215 to 216 atoms): 1,169 to 2,088 s each on 16 vCPUs (AMD EPYC).", "r²SCAN relaxation of the perfect cell in VASP, with core levels (216 atoms): 655 s on 16 vCPUs (AMD EPYC).", "r²SCAN single point in VASP, and its Bader charges in critic2, 3 runs (215 to 216 atoms): 882 to 1,143 s each on 16 vCPUs (AMD EPYC).", "r²SCAN single points without a core hole and with each, in VASP, from a semilocal warm-up, 5 runs (215 to 216 atoms): 717 to 1,392 s each on 16 vCPUs (AMD EPYC, Intel Xeon).", "HSE06 single point without a core hole, in VASP, from a semilocal warm-up, 4 runs (215 to 216 atoms): 1,531 to 2,547 s each on 16 vCPUs (AMD EPYC).", "HSE06 single point with a core hole, in VASP, from a semilocal warm-up, 4 runs (215 to 216 atoms): 1,613 to 2,796 s each on 16 vCPUs (AMD EPYC, Intel Xeon).", "PBEsol single points without a core hole and with each, in VASP, from a semilocal warm-up, 4 runs (215 to 216 atoms): 564 to 1,374 s each on 16 vCPUs (AMD EPYC, Intel Xeon).", "PBEsol single point without a core hole, in VASP, from a semilocal warm-up (216 atoms): 140 s on 16 vCPUs (Intel Xeon)."]}